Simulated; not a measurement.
{"formula": "EuZnGe", "space_group": "P6_3/mmc", "property": "vacancy", "of": {"defect": "Ge vacancy", "charge": 0}, "method": {"name": "r²SCAN supercell, relaxed in a fixed cell", "program": "dft", "known_error": "In 25 pure metals the vacancy's energy was 0.3 eV from the measured one on average and up to 1.1 eV off; no alloy or metallic compound was checked, and of magnetic compounds only two oxides, whose O vacancies were 0.3 and 0.9 eV too high."}, "notes": ["It is in a ferromagnetic supercell of 48 atoms that repeats every 11.3 Å.", "Without a U, a semilocal functional misjudges the 4f shell of Eu. So a vacancy that changes the number of 4f electrons may be 1 eV or more off, and in an oxide one that adds to them is probably too cheap.", "In the compound the chemical potential of Ge is at most its element's, and wherever it is lower, the vacancy costs less by as much.", "The remaining notes are on the crystal's structure and ground state.", "r²SCAN puts Eu's filled 4f levels too high, which narrows the gap of a compound of divalent Eu or closes it, and its volume can be 5% too small.", "r²SCAN can choose the wrong magnetic order in a metal."], "structure": {"cell": {"a": 4.279, "c": 8.6}, "sites": [["Eu", "2a", 0, 0, 0], ["Zn", "2c", "1/3", "2/3", 0.25], ["Ge", "2d", "1/3", "2/3", 0.75]], "relaxed_in": "r²SCAN", "starting_structure": "a calculated one from the Materials Project"}, "values": {"formation_energy_with_its_atom_put_in_its_element_eV": 2.62, "the_same_with_no_atom_moved_eV": 2.64, "element_as": "Ge (space group Fd-3m)", "change_of_net_moment_muB": 1.7}, "ground_state": {"method": "r²SCAN", "program": "dft", "energy_above_hull_meV_per_atom": 0, "magnetic_order": "ferromagnetic"}, "notes_on_the_results": {"notes": ["Relaxing moves the nearest atoms: 3 Zn by under 0.01 Å.", "A learned potential (PET-OMat) gave DFT its first guess, and found no other low minimum by pushing the atoms around this vacancy."]}, "run_times": {"this_property": ["The learned potential PET-OMat, relaxations of a supercell with a vacancy (47 atoms, 1 defect position): 29 s on 16 vCPUs (AMD EPYC).", "r²SCAN relaxation in a fixed cell, 2 runs (16 k-points, spin-polarised): 81 s (48 atoms, 3 steps) and 96 s (47 atoms, 5 steps) on 16 vCPUs (Intel Xeon).", "r²SCAN single point, 2 runs (6 atoms, spin-polarised): 23 s (128 k-points) and 68 s (1,000 k-points) on 4 vCPUs (Intel Xeon).", "r²SCAN single point, 2 runs (47 atoms, spin-polarised): 70 s (16 k-points) and 5.5 min (5×5×5 k-mesh) on 16 vCPUs (Intel Xeon).", "Together these used 2.8 vCPU-hours.", "Its runs, timed or not, include those on the perfect crystal, but not any shared ones behind its element's energy."]}}